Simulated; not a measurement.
{"formula": "Cs2SrCu2Cl6", "space_group": "C2/m", "property": "effective masses", "method": {"name": "r²SCAN+rVV10 without spin–orbit coupling or phonons, as the bare bands' conductivity masses, averaged over each edge's carriers at 300 K", "program": "The DFT code and BoltzTraP2 26.3.1", "known_error": "We have no test on bands as narrow as its holes', whose masses depend strongly on the functional, and whose real carriers often hop as small polarons, while in our tests the electrons' masses of 12 semiconductors were 8% off HSE06's."}, "notes": ["A carrier's mass is the harmonic mean over directions.", "The distance to the next band is the least at one k-point, among the states within 0.1 eV of the edge.", "Coordinates of k are in the reciprocal axes of the conventional cell.", "The remaining notes are on the crystal's structure and ground state.", "r²SCAN binds monovalent Cu in halides too weakly against divalent Cu and the metal, by 0.3 to 0.5 eV for each Cu atom in our tests against measurement. So it makes the real CuCl, CuBr and CuI unstable, and halides with less Cu too stable.", "r²SCAN+rVV10 puts Cu's and Ag's filled d levels too high, so such a compound's gap is typically 1 to 2 eV too narrow, and can close."], "structure": {"cell": {"a": 13.102, "b": 7.546, "c": 7.766, "beta": 121.26}, "sites": [["Cs", "4i", 0.234, 0, 0.7169], ["Sr", "2a", 0, 0, 0], ["Cu", "4i", 0.4465, 0, 0.3037], ["Cl", "4i", 0.2524, 0, 0.1945], ["Cl", "8j", 0.0354, 0.2509, 0.298]], "relaxed_in": "r²SCAN+rVV10", "starting_structure": "a calculated one from the Alexandria database"}, "values": {"electron_mass_mₑ": 0.49, "electron_masses_by_direction_mₑ": {"along b": 0.42, "at 2° from a": 0.48, "at 2° from the normal to the ab plane": 0.58}, "electron_density_of_states_mass_mₑ": 0.47, "effective_density_of_conduction_states_at_300_K_per_cm3": 8.2e+18, "conduction_bottom_at": "Γ", "distance_to_the_next_conduction_band_eV": 0.85, "hole_mass_mₑ": 7.2, "hole_masses_by_direction_mₑ": {"along b": 3.2, "at 15° from a": 13, "at 15° from the normal to the ab plane": 35}, "hole_density_of_states_mass_mₑ": 7.7, "effective_density_of_valence_states_at_300_K_per_cm3": 5.3e+20, "valence_top_at": "zone-boundary point k = (0, 0, 0.5)", "distance_to_the_next_valence_band_eV": 0.0}, "ground_state": {"method": "r²SCAN+rVV10", "program": "dft", "energy_above_hull_meV_per_atom": 48, "magnetic_order": "none"}, "run_times": {"this_property": ["r²SCAN+rVV10 single point with band energies, 5 runs (11 atoms, 3×3×3 k-mesh): from 8 s (bands at 55 k-points) to 26 s (bands at 320 k-points) on 16 vCPUs (Intel Xeon), summing to 84 s.", "BoltzTraP2, band interpolation and Boltzmann transport (11 atoms, 6 bands, 339 irreducible k-points): 9 s on 4 vCPUs (AMD EPYC).", "Together these used 23 vCPU-minutes."]}}